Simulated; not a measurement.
{"what": "The passage of one Y atom through monolayer 1T-SnS₂ with no defect.", "series": ["Metals through monolayer 1T-SnS₂ with no defect (the metal changes)", "Y through openings in monolayer 1T-SnS₂ (the opening changes)", "Y through sheets with no defect (the sheet changes)"], "method": "Plane-wave PAW DFT in our DFT code, with a smooth cutoff about 330 eV, Gaussian smearing of 0.01 eV, a dipole correction and a search for lower electronic states at each minimum and top. Structures, and every value that names no other method, are from r²SCAN+rVV10 on Γ alone, at its own lattice constant. The values of HSE06+rVV10, rev-vdW-DF2, RPBE are single points at those structures, and not their own minima or saddles. HSE06's rVV10 has our DFT code's own fitted damping. RPBE has no dispersion. Each value under energies includes the change that r²SCAN+rVV10 gave on a Γ-centred 3×3 k-mesh. The periodic cell is neutral, with one guest, and the sheet free-standing, with no substrate, metal film or field. Energies are static, with no zero-point or thermal terms, and with collinear spin and no spin–orbit coupling.", "search": "The learned potential PET-MAD-S 1.6 proposed the structures: it dropped the atom on up to ten spots of each face (or of one, where they're alike) and put it at 16 random places in the sheet, all within 2.4 Å of the cell's middle, and relaxed 9 ways through, of which 2 had their minima relaxed in DFT. The minima and tops given here were then relaxed in r²SCAN+rVV10, with every atom free and the cell fixed, the tops by a climbing elastic band. The atom was also dropped on any of the usual sites that those lacked in r²SCAN+rVV10 itself. The path is the lowest over all those hops, which may be joined through copies by symmetry. Hops that looked far lower than the highest weren't climbed. No path was tried on which the atom stays behind in place of one of the sheet's, so a lower route may exist.", "lab_check": "The barriers are unchecked, as we found no measured one for a metal's passage through a known opening. Against related measurements, mostly on supported sheets or bulk crystals, r²SCAN+rVV10 missed two of our marks. Taking a top under the free atom's energy plus 0.3 eV as passable, it gave 4 of 5 reported outcomes (3 of them inferred with DFT's help), but not the only one that was blocked, Au at bilayer silica. For K on graphene it gave a binding 46% (0.46 eV) stronger, and a height just over 7% lower, than those on graphite, against marks of 25% and 7%. It met our marks on 6 bond lengths in graphene's holes (1.2% off on average; 4 are EXAFS fits of N-doped carbon powders) and on adatoms' sites and magnetism (5 of 6 right, but not Co's site).", "known_errors": "The search can miss a lower path or minimum. A second one, with other random starts and twice the effort, moved 5 of 58 random cases' barriers by over 0.1 eV: one down by 0.4 eV (53%), and four up by 8 to 14%. Another learned potential led DFT to a barrier over 0.1 eV lower in 2 of 27 (by 4 to 5%), and to such a deeper minimum in 1 of 28 (by 7% of its binding). Cells about twice as large moved 10 barriers by 0.05 eV on average (1.5% of their mean, but 45% of the smallest), and their binding energies by up to 7%, though the cases that depend most on the k-mesh weren't among them. In 4 cases VASP, on the same structures, differed by up to 0.02 eV in the barrier (at most 8%) and up to 0.13 eV in the binding energy (29% of that one).", "definitions": "A minimum counts if the guest has pulled none of the sheet's atoms from its place, or else only where no other was found. A landing is the lowest such one that an atom dropped from that side relaxed into, which can lie within the sheet, or at which the proposed paths stopped at over 2.0 Å from the middle on that side, if the way from there has the same top. A barrier is the path's top over that landing, so it leaves out the energy to get away again afterwards. The binding energy is the free atom's and the empty sheet's, less that of the deepest minimum that counts, which needn't lie on the path. A height is over the sheet's middle plane, as that lies about the atom. The solid metal is hcp Y. An atom is out of its place if it has lost over half of its bonds or, except at a landing, if the guest has taken its site. Such exchanges weren't searched for, and can lie much deeper.", "doubts": ["Some of these results are doubtful; see the notes after them."], "empty_sheet": {"cell": "Sn16S32", "unstrained_lattice_constant_A": 3.655, "faces_are_alike": true, "widest_straight_channel_radius_to_the_nuclei_A": 1.21, "cell_moment_muB": {"r²SCAN+rVV10": 0.0, "HSE06+rVV10": 0.0, "rev-vdW-DF2": 0.0, "RPBE": 0.0}, "highest_filled_and_lowest_empty_level_from_the_upper_vacuum_eV": {"r²SCAN+rVV10": [-7.16, -5.14], "HSE06+rVV10": [-7.49, -4.97]}}, "free_atom_moment_muB": {"r²SCAN+rVV10": 1.0, "HSE06+rVV10": 1.0, "rev-vdW-DF2": 1.0, "RPBE": 1.0}, "outcome": "A trap lies on the path, out of which the atom has to climb about 3.8 eV in r²SCAN+rVV10, more than the barrier from above.", "energies": {"barrier_from_above_eV": {"r²SCAN+rVV10": 2.19, "HSE06+rVV10": 2.05, "rev-vdW-DF2": 1.8, "RPBE": 1.69}, "binding_energy_eV": {"r²SCAN+rVV10": 5.9, "HSE06+rVV10": 5.85, "rev-vdW-DF2": 6.02, "RPBE": 5.23}, "top_over_the_free_atom_eV": {"r²SCAN+rVV10": -3.71, "HSE06+rVV10": -3.79, "rev-vdW-DF2": -4.22, "RPBE": -3.54}, "deepest_minimum_over_the_solid_metal_eV": {"r²SCAN+rVV10": -1.57}, "top_over_the_solid_metal_eV": {"r²SCAN+rVV10": 0.62}}, "landing_from_above": {"height_A": 2.7, "nearest_neighbours_A": {"S": [2.56, 2.56, 2.57], "Sn": [2.92]}, "guest_hirshfeld_moment_muB": 0.03, "guest_bader_charge_e": 1.84, "sheet_bonds_opened": ["S–Sn from 2.57 to 3.30 Å", "S–Sn from 2.57 to 3.28 Å", "S–Sn from 2.57 to 3.29 Å"], "largest_move_of_a_sheet_atom_A": 0.49, "cell_moment_muB": {"r²SCAN+rVV10": 1.0, "HSE06+rVV10": 1.0, "rev-vdW-DF2": 1.0, "RPBE": 1.0}, "about_the_moments": "On the finer k-mesh r²SCAN+rVV10 gives the cell 0.0 μB, so these moments, and the splitting of any levels, come partly from the coarser one.", "highest_filled_and_lowest_empty_level_from_the_upper_vacuum_eV": {"r²SCAN+rVV10": [-4.56, -4.47], "HSE06+rVV10": [-4.58, -4.31]}}, "top_of_the_path": {"height_A": -1.22, "nearest_neighbours_A": {"S": [2.57, 2.64, 2.7, 2.77, 2.94], "Sn": [3.35, 3.38, 3.45, 3.48]}, "guest_hirshfeld_moment_muB": 0.01, "guest_bader_charge_e": 1.95, "sheet_bonds_opened": ["S–Sn from 2.57 to 5.40 Å", "S–Sn from 2.57 to 4.12 Å", "S–Sn from 2.57 to 3.35 Å", "S–Sn from 2.57 to 3.20 Å", "S–Sn from 2.57 to 3.19 Å", "S–Sn from 2.57 to 3.91 Å", "S–Sn from 2.57 to 3.46 Å"], "largest_move_of_a_sheet_atom_A": 1.91, "cell_moment_muB": {"r²SCAN+rVV10": 1.0, "HSE06+rVV10": 1.0, "rev-vdW-DF2": 1.0, "RPBE": 1.0}, "about_the_moments": "On the finer k-mesh r²SCAN+rVV10 gives the cell 0.78 μB, so these moments, and the splitting of any levels, come partly from the coarser one.", "highest_filled_and_lowest_empty_level_from_the_upper_vacuum_eV": {"r²SCAN+rVV10": [-5.39, -5.13], "HSE06+rVV10": [-5.46, -4.96]}, "energy_of_bending_the_sheet_alone_eV": 6.55}, "lower_minimum_with_an_atom_of_the_sheet_out_of_its_place": {"under_the_deepest_that_counts_eV": 1.82, "height_A": 0.46, "from_the_axis_A": 1.83, "nearest_neighbours_A": {"S": [2.62, 2.62, 2.63, 2.84, 2.84, 2.84]}, "sheet_bonds_opened": ["S–Sn from 2.57 to 5.19 Å", "S–Sn from 2.57 to 5.15 Å", "S–Sn from 2.57 to 5.20 Å"]}, "path": {"about": "From above to below, in r²SCAN+rVV10, without the finer mesh. Energies count from the landing from above, and the images' include the smearing's entropy.", "steps": [{"minimum_eV": 0.0, "height_A": 2.7, "nearest_neighbours_A": {"S": [2.56, 2.56, 2.57], "Sn": [2.92]}}, {"hop": "climbed", "top_eV": 1.44, "images_height_A": [2.7, 2.62, 1.45, 1.03, 0.77, 0.46], "images_eV": [0.0, 0.43, 1.44, 0.64, -1.2, -1.82], "images_cell_moment_muB": [1.0, 1.0, 1.0, 1.0, 1.0, 1.0]}, {"minimum_eV": -1.82, "height_A": 0.46, "nearest_neighbours_A": {"S": [2.62, 2.62, 2.63, 2.84, 2.84, 2.84]}}, {"hop": "climbed", "images_height_A": [0.46, 0.02, -0.35, -1.03, -1.22, -1.44, -1.97, -2.59, -2.7], "images_eV": [-1.82, -0.83, 0.89, 1.29, 1.95, 1.24, 1.51, 1.31, 0.0], "images_cell_moment_muB": [1.0, 1.0, 1.0, 1.0, 1.0, 1.0, 1.0, 1.0, 1.0], "its_dips_relaxed": [{"minimum_eV": 1.24, "height_A": -1.43, "nearest_neighbours_A": {"S": [2.51, 2.62, 2.63, 2.71], "Sn": [3.37, 3.38]}}]}, {"minimum_eV": 0.0, "height_A": -2.7, "nearest_neighbours_A": {"S": [2.56, 2.56, 2.57], "Sn": [2.92]}}], "higher_paths_tops_eV": [2.15]}, "structures": {"about": "Cartesian positions in Å, from r²SCAN+rVV10, of the guest and of 24 of the sheet's atoms about its way.", "cell": [[14.62, 0.0, 0.0], [-7.31, 12.662, 0.0], [0.0, 0.0, 17.0]], "empty": ["Sn -0.91 1.58 0.00", "S 0.91 0.53 1.46", "S -0.91 -0.53 -1.46", "Sn -2.74 4.75 0.00", "S -0.91 3.69 1.46", "S -2.74 2.64 -1.46", "Sn 0.91 -1.58 0.00", "S 2.74 -2.64 1.46", "S 0.91 -3.69 -1.46", "Sn 2.74 1.58 0.00", "S 4.57 0.53 1.46", "S 2.74 -0.53 -1.46", "Sn 0.91 4.75 0.00", "S 2.74 3.69 1.46", "S 0.91 2.64 -1.46", "S -4.57 -2.64 1.46", "Sn -4.57 1.58 0.00", "S -2.74 0.53 1.46", "S -4.57 -0.53 -1.46", "S -4.57 3.69 1.46", "Sn -0.91 -4.75 0.00", "Sn -2.74 -1.58 0.00", "S -0.91 -2.64 1.46", "S -2.74 -3.69 -1.46"], "landing_from_above": ["Y -0.91 1.59 2.43", "Sn -0.91 1.59 -0.49", "S 1.20 0.33 1.71", "S -0.91 -0.67 -1.52", "Sn -2.78 4.79 0.01", "S -0.92 4.05 1.68", "S -2.84 2.72 -1.55", "Sn 0.93 -1.64 0.03", "S 2.76 -2.68 1.47", "S 0.93 -3.69 -1.48", "Sn 2.80 1.59 0.02", "S 4.62 0.53 1.47", "S 2.71 -0.54 -1.43", "Sn 0.95 4.79 0.01", "S 2.74 3.72 1.47", "S 1.02 2.72 -1.55", "S -4.59 -2.68 1.47", "Sn -4.62 1.59 0.02", "S -3.02 0.34 1.71", "S -4.55 -0.54 -1.43", "S -4.56 3.72 1.47", "Sn -0.91 -4.77 -0.01", "Sn -2.76 -1.64 0.03", "S -0.91 -2.62 1.49", "S -2.76 -3.69 -1.47"], "top_of_the_path": ["Y -1.59 0.78 -1.53", "Sn -0.49 1.81 1.46", "S 1.31 0.57 2.33", "S -1.19 -1.42 -2.81", "Sn -2.81 4.90 0.10", "S -0.95 4.10 2.01", "S -2.93 3.05 -1.61", "Sn 0.65 -1.54 -0.20", "S 2.63 -2.53 1.43", "S 0.95 -3.72 -1.55", "Sn 2.86 1.48 0.46", "S 4.80 0.46 1.71", "S 2.94 -0.29 -1.31", "Sn 0.91 4.82 0.35", "S 2.74 3.71 1.73", "S 0.56 2.34 -0.76", "S -4.20 -2.44 0.66", "Sn -4.57 1.77 -0.11", "S -2.41 0.48 1.02", "S -4.39 0.00 -1.96", "S -4.52 3.70 1.53", "Sn -0.91 -4.79 -0.10", "Sn -3.22 -2.16 -1.75", "S -1.26 -2.71 1.05", "S -2.83 -4.54 -2.01"]}, "notes_on_the_results": {"doubts": ["Another proposed path gave no reliable top, and could be lower.", "The finer k-mesh moved r²SCAN+rVV10's binding energy from 6.22 to 5.90 eV, so it probably depends on the cell's size too. On that mesh the guest leaves a band partly filled, which at this coverage costs an energy that a lone atom wouldn't pay."]}, "run_times": ["relaxation with r²SCAN+rVV10 in our DFT code (3 atoms): 7 s on 8 vCPUs (AMD EPYC).", "starting structures, relaxed by the learned potential PET-MAD-S 1.6 (48 atoms): 23 s on 4 vCPUs (AMD EPYC).", "r²SCAN+rVV10 relaxations in our DFT code, with searches for lower electronic states, 12 runs (48 to 49 atoms): 19 to 435 s each on 16 vCPUs (AMD EPYC, Intel Xeon).", "a search for resting places and paths, by the learned potential PET-MAD-S 1.6 (49 atoms): 651 s on 8 vCPUs (AMD EPYC).", "r²SCAN+rVV10 climbing elastic band in our DFT code, with a search for lower electronic states at its top, 8 runs (49 atoms): 442 to 1,279 s each on 16 vCPUs (AMD EPYC, Intel Xeon).", "single points in our DFT code, with searches for lower electronic states, by r²SCAN+rVV10, rev-vdW-DF2, RPBE, 4 runs (1 to 49 atoms): 49 to 384 s each on 16 vCPUs (AMD EPYC, Intel Xeon).", "HSE06+rVV10 single point in our DFT code, started from r²SCAN+rVV10's, with searches for lower electronic states, 2 runs (49 atoms): 20 to 24 s each on one H100.", "single points in our DFT code, with searches for lower electronic states, by r²SCAN+rVV10 (48 atoms): 78 s on 16 vCPUs (AMD EPYC).", "HSE06+rVV10 single point in our DFT code, started from r²SCAN+rVV10's, with searches for lower electronic states, 2 runs (1 to 48 atoms): 14 to 22 s each on one H200.", "r²SCAN+rVV10 relaxation of the solid metal in our DFT code (2 atoms): 35 s on 8 vCPUs (AMD EPYC)."]}